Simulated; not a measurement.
{"step": "CO* → C* + O*", "covered_by": "Si*, 18 in the cell, or 15.6 a nm²", "face": "NiSi₂(111)", "about": "Part of a network of reactions for the thermal atomic layer deposition of NiSi2 on itself. The slab was cut from the crystal at rev-vdW-DF2's lattice (a = 5.437 Å), and is 10.9 Å thick, with its lowest 50% of atoms held and Si outermost. In rev-vdW-DF2 it had the lowest surface energy of 18 endings of 9 low-index faces that aren't polar, each in its smallest cell, at chemical potentials midway between those of the film's equilibria with its two neighbouring solids. In rev-vdW-DF2's tests of this slab with Cl, CO and an adatom, a finer k-mesh than the energies' moved an energy of adsorption by up to 0.02 eV (2.5%), a wider cell (where the site was the same) by 0.009 eV (1.1%), and more held layers by 0.01 eV (1.2%), where the percentages are of those energies' mean size.", "method": "Plane-wave PAW DFT in our DFT code. rev-vdW-DF2 made the structures and vibrations, from starts that learned potentials proposed, and r²SCAN+rVV10, optB88-vdW and RPBE are single points on those structures. optB88-vdW is close kin to rev-vdW-DF2, so their agreement shows little. RPBE has no dispersion, so it binds large fragments too weakly, to the slab and to each other. A star marks what is adsorbed. Energies are electronic, with no zero-point energy unless they say so. PET-MAD ran with D3 dispersion. The slab is Ni36Si72, with its lowest 54 atoms held, in a cell of 1.15 nm² by 30 Å, with a dipole correction. Its k-mesh is 2×2 shifted for structures and 3×3 shifted for energies, which are extrapolated from a Gaussian smearing of 0.2 eV. Each energy had a search for lower electronic states. rev-vdW-DF2's also tested for a magnet, and the other methods have spin only where it found one. In a bond or a structure the slab's atoms are marked (s) and the layer's (l), and z is from the slab's highest atom under the layer alone. Atoms count as bonded within 1.22 times the sum of their covalent radii plus 0.1 Å, and hollows of different stacking aren't told apart. Wavenumbers are with the slab held still, so by the reduced mass the stretch of a bond to one of its atoms is too low, by up to about half where that atom is much the lighter. The layer is held still too, so the stretch of a heavy atom's bond to one of its light atoms can be several times too low. The layer serves as the surface. Its atoms stay near their places in the lowest arrangement found in which all touch the slab, and none of the slab's moves by over about 1.8 Å. Each energy is taken against that layer alone. Whatever the equation names is added to the whole layer. Whether such a layer would form, or last at a process's temperature, isn't tested here. Each reactant and product is at its lowest found, in a cell of its own with the whole layer.", "the_layer_alone_in_rev-vdW-DF2": {"copies_by_their_bonds": {"Si to 1 Ni and 3 Si": 9, "Si to 1 Si": 9}, "contacts_of_bonding_length_between_copies": {"Si–Si": 27}}, "search": "The learned potential PET-MAD began 18 scans and 40 guesses with the bonds half made, and refined the lowest. DFT tried 1 of its lowest paths, and a lower one may exist. Moves between sites are taken to be faster than the step.", "known_errors": ["Against 15 barriers of small molecules on Ru, Rh, Ir and NiAl, derived from measurements (three are those of functionals that match molecular beams, one of them RPBE), the mean absolute error was 0.41 eV (46% of the mean size) in rev-vdW-DF2, 0.50 (55%) in r²SCAN+rVV10, 0.35 (39%) in optB88-vdW and 0.16 (18%) in RPBE. On average rev-vdW-DF2 put the 7 from the gas 0.56 eV (77%) too low, the 5 splittings on the surface 0.29 eV (31%) too low and the 3 recombinations 0.28 eV (22%) too high. In rev-vdW-DF2, 29 differences between them of over 0.2 eV (0.87 on average) were 58% off, and 86% had the right sign. So rev-vdW-DF2 missed our pass mark (0.2 eV and 25%, with differences under 50% off and 85% right in sign). RPBE met it. Trends between faces are barely tested. No measured case had a halogen, a precursor or a large ligand, or was on Mo or a silicide.", "That check is of clean faces. Among spectators only two values were checked, water's binding among O on Ru and CO's barrier to burning among O on Rh (with 0.44 of a layer, against the measured 0.5), and the mean absolute error was 0.18 eV (20% of the mean size) in rev-vdW-DF2, 0.33 (37%) in r²SCAN+rVV10, 0.18 (21%) in optB88-vdW and 0.27 (30%) in RPBE. These are too few for a pass.", "A lower arrangement may exist. A fragment that is no step's reactant has seldom had such a start.", "Of 161 random states and tops on covered faces, a search twice as long from another seed found one lower by over 0.1 eV for 29 (18%), by 1.12 eV at most, and only a higher one for 25. It found one for 1 of the 2 that had none.", "In 14 random cases with no spin in the narrower cells, VASP's r²SCAN+rVV10 gave the saddles' heights over their two ends within 0.008 eV of this program's on average (1.0% of their mean size), and 0.04 eV at worst."], "outcome": "The top is a saddle that was converged on DFT's forces, with a negative curvature along its mode. DFT relaxations from its two sides gave the structures before and after it. Those could stop at 0.05 eV/Å, so either may be a shelf and no true minimum.", "top_above_the_reactants_eV": {"covered": {"rev-vdW-DF2": 0.82, "r²SCAN+rVV10": 0.89, "optB88-vdW": 0.8, "RPBE": 1.55, "range": "0.75 eV, 74% of their mean size (0.09 eV without RPBE)"}, "clean": {"rev-vdW-DF2": 1.52, "r²SCAN+rVV10": 1.75, "optB88-vdW": 1.42, "RPBE": 1.74}}, "top_above_the_free_molecule_eV": {"covered": {"rev-vdW-DF2": 0.72, "r²SCAN+rVV10": 0.77, "optB88-vdW": 0.66, "RPBE": 1.65, "range": "0.99 eV, 104% of their mean size (0.11 eV without RPBE)", "signs": "agree"}, "clean": {"rev-vdW-DF2": 1.26, "r²SCAN+rVV10": 1.44, "optB88-vdW": 1.16, "RPBE": 1.77}}, "top_above_the_products_eV": {"covered": {"rev-vdW-DF2": 1.19, "r²SCAN+rVV10": 1.33, "optB88-vdW": 1.27, "RPBE": 1.23, "range": "0.14 eV, 11% of their mean size (0.14 eV without RPBE)"}, "clean": {"rev-vdW-DF2": 0.9, "r²SCAN+rVV10": 0.83, "optB88-vdW": 0.96, "RPBE": 1.04}}, "reaction_energy_eV": {"covered": {"rev-vdW-DF2": -0.37, "r²SCAN+rVV10": -0.44, "optB88-vdW": -0.47, "RPBE": 0.33, "range": "0.80 eV, 199% of their mean size (0.10 eV without RPBE)", "signs": "differ, but only by RPBE's"}, "clean": {"rev-vdW-DF2": 0.62, "r²SCAN+rVV10": 0.91, "optB88-vdW": 0.46, "RPBE": 0.69}}, "rise_of_the_top_from_the_clean_face_eV": {"rev-vdW-DF2": -0.54, "r²SCAN+rVV10": -0.66, "optB88-vdW": -0.5, "RPBE": -0.12, "range": "0.54 eV, 119% of their mean size (0.16 eV without RPBE)", "signs": "agree"}, "rates": {"about": "By transition-state theory, at kT/h over the highest in free energy of the top and the two sides, with no tunnelling, diffusion or count of equivalent paths. Where two fragments meet, a constant is per site, and is to be multiplied by both coverages. The adsorbate's atoms vibrate harmonically on a rigid slab, with imaginary modes and those under 50 cm⁻¹ raised to that, which understates the entropy of what is loosely bound. They leave out the layer's own vibrations and the entropy of its arrangements.", "°C": [200, 300, 400], "forward": {"rev-vdW-DF2_zero_point_change_to_the_top_eV": 0.01, "rev-vdW-DF2_prefactor_over_the_top_at_300_°C_per_s": "6.2e+09", "log10_rate_constant_per_s": {"rev-vdW-DF2": [1.0, 2.5, 3.5], "r²SCAN+rVV10": [0.3, 1.9, 3.0], "optB88-vdW": [1.3, 2.7, 3.7], "RPBE": [-6.7, -3.9, -2.0], "range": [8.0, 6.6, 5.7], "range_without_RPBE": [1.0, 0.8, 0.7]}}, "backward": {"rev-vdW-DF2_zero_point_change_to_the_top_eV": -0.04, "rev-vdW-DF2_prefactor_over_the_top_at_300_°C_per_s": "6.9e+12", "log10_rate_constant_per_s": {"rev-vdW-DF2": [0.5, 2.7, 4.2], "r²SCAN+rVV10": [-0.9, 1.5, 3.2], "optB88-vdW": [-0.4, 2.0, 3.6], "RPBE": [0.1, 2.4, 4.0], "range": [1.4, 1.2, 1.0], "range_without_RPBE": [1.4, 1.2, 1.0]}}, "from_the_gas": {"about": "Of an ideal gas that is trapped at every collision, and then either leaves or takes this step, on 15 sites a nm².", "collisions_per_site_and_s_at_10_Pa": [15000.0, 14000.0, 13000.0], "log10_chance_per_collision": {"rev-vdW-DF2": [-11.9, -10.5, -9.5], "r²SCAN+rVV10": [-12.6, -11.0, -9.9], "optB88-vdW": [-11.4, -10.1, -9.1], "RPBE": [-21.9, -18.7, -16.5], "range": [10.5, 8.6, 7.4], "range_without_RPBE": [1.2, 0.9, 0.8]}}}, "in_rev-vdW-DF2": {"apart": {"CO*": "no bond to the slab", "C*": "C to 3 Si", "O*": "O to 2 Si"}, "along_the_path": {"before": {"eV_against_the_top_on_the_structures_mesh": -0.31, "parting_C1–O2_Å": 1.47, "bonded": "C to 3 Si; O to 2 Si"}, "top": {"eV_against_the_top_on_the_structures_mesh": 0.0, "parting_C1–O2_Å": 1.89, "bonded": "C to 3 Si; O to 2 Si"}, "after": {"eV_against_the_top_on_the_structures_mesh": -0.84, "parting_C1–O2_Å": 2.69, "bonded": "C to 3 Si; O to 2 Si"}}, "at_the_top": {"bonds_to_the_slab_Å": {"C1–Si(l)": [1.81, 1.91], "C1–Si(s)": [1.85], "O2–Si(l)": [1.7, 1.79]}, "bader_charge_e": -3.22, "bader_charges_e": {"C1": -1.82, "O2": -1.4}, "work_function_eV": {"the_layer_alone": 4.77, "with_it": 4.84}, "wavenumbers_cm-1": "385i 255 295 607 630 785", "structure_Å": "C1 0.00 0.00 1.62; O2 1.12 1.11 2.66; Si(s) 0.07 0.73 -0.08; Si(l) 0.26 -1.80 1.65; Si(l) -0.60 0.99 3.15; Si(l) 2.25 2.01 1.76"}}, "notes": ["CO* is bound differently on the clean face (C to 1 Si), so the two faces' values are of unlike states."], "doubts": ["Some of these results are doubtful; see the notes after them."], "notes_on_the_results": {"doubts": ["C* moves distant atoms of the slab or the layer by up to 0.57 Å, so its energy may include a change of the face itself.", "In rev-vdW-DF2 1 of 4 starts of C* didn't stay as they were. The lowest of those moved an atom of the surface by 2.4 Å, 0.02 eV above the given state.", "The top moves an atom of the slab or the layer by 0.83 Å, so it doesn't simply lie on the face as that was cut."]}, "run_times": ["a search for a fragment's layers with the learned potential PET-MAD (129 atoms): 3,088 s on 16 vCPUs (AMD EPYC).", "anneals by molecular dynamics, and relaxations with a learned potential, and not DFT (126 atoms): 99 s on one shared H100.", "relaxations with a learned potential, and not DFT (126 atoms): 1 s on one shared H100.", "rev-vdW-DF2 relaxation of a slab in our DFT code, 2 runs (126 atoms): 89 to 106 s each on 16 vCPUs (AMD EPYC, Intel Xeon).", "rev-vdW-DF2 single point on a slab in our DFT code, with a search for lower electronic states, 4 runs (126 to 128 atoms): 62 to 525 s each on 16 vCPUs (AMD EPYC, Intel Xeon).", "a search for a fragment's poses with the learned potential PET-MAD (128 atoms): 299 s on 16 vCPUs (AMD EPYC).", "a search for a step's saddles with the learned potential PET-MAD (128 atoms): 2,520 s on 16 vCPUs (AMD EPYC).", "rev-vdW-DF2 search for a saddle and its ends in our DFT code, with the learned potential PET-MAD choosing the steps (128 atoms): 573 s on 16 vCPUs (AMD EPYC).", "r²SCAN+rVV10 single point on a slab in our DFT code, with a search for lower electronic states, 2 runs (126 to 128 atoms): 377 to 443 s each on 16 vCPUs (Intel Xeon).", "optB88-vdW single point on a slab in our DFT code, with a search for lower electronic states, 2 runs (126 to 128 atoms): 143 to 155 s each on 16 vCPUs (Intel Xeon).", "RPBE single point on a slab in our DFT code, with a search for lower electronic states, 2 runs (126 to 128 atoms): 53 to 108 s each on 16 vCPUs (AMD EPYC, Intel Xeon).", "rev-vdW-DF2 force constants of an adsorbate by finite differences in our DFT code (128 atoms): 727 s on 16 vCPUs (Intel Xeon)."]}